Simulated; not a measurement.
{"formula": "Li2Ca3Al", "space_group": "P-3m1", "property": "Bader charges", "method": {"name": "r²SCAN, with Bader's analysis of the density", "program": "our DFT code", "known_error": "In our tests on over 100 crystals, our DFT code's and VASP's mean charges of an element differed by 0.01 e in the median, and by about 0.3 e at most, in perchlorates, where our DFT code's match a calculation with all the electrons."}, "notes": ["Sites are numbered by element in the order of the structure's list, and are given only where an element's atoms differ by 0.05 e or more.", "A Bader charge is not an oxidation state: in a salt it's usually smaller, and in an alloy it also counts how the atoms share the space.", "Our own script averages the atoms' charges, and gives any maximum of the density on a bond between two like atoms of a non-metal or metalloid to those atoms.", "Electrons between the atoms, as in an electride, count as an atom's unless the density has a maximum there."], "caution": "Some of these results are doubtful; see the notes after them.", "values": {"mean_charges_e": {"Li": null, "Ca": 1.16, "Al": -3.49}, "charges_of_unlike_sites_e": {"Ca1": 1.19, "Ca2": 1.24, "Ca3": 1.05}, "mean_basin_volumes_Å3": {"Li": 4.8, "Ca": 19.8, "Al": 74.0}, "electrons_outside_the_atoms_per_formula_unit": null}, "structure": {"cell": {"a": 5.437, "c": 13.543}, "sites": [["Li", "1a", 0, 0, 0], ["Li", "1b", 0, 0, 0.5], ["Li", "2d", "1/3", "2/3", 0.1776], ["Ca", "2c", 0, 0, 0.2617], ["Ca", "2d", "1/3", "2/3", 0.42], ["Ca", "2d", "1/3", "2/3", 0.9074], ["Al", "2d", "1/3", "2/3", 0.6646]], "relaxed_in": "r²SCAN", "starting_structure": "a calculated one from the Alexandria database"}, "ground_state": {"method": "r²SCAN", "program": "our DFT code", "energy_above_hull_meV_per_atom": 16, "magnetic_order": "none"}, "notes_on_the_results": {"notes": ["The density has maxima away from the nuclei, whose 1.64 electrons per formula unit belong to no atom.", "Some are so faint that a small change of the density could remove them. Li has +0.82 e with them and about +0.07 without, so its charge is not settled.", "The basins leave out 17% of the cell, where the density is under 0.001 electrons per bohr³ or belongs to no atom."]}, "run_times": {"this_property": ["Our DFT code, r²SCAN single point with Bader charges (12 atoms, 243 k-points): 32 s on 4 vCPUs (Intel Xeon)."]}}